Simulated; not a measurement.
{"formula": "Nb3Ir", "space_group": "Pm-3n", "property": "surface energy and work function", "of": {"face": "(1 1 0)", "termination": "half a plane of Nb, with Nb at 0.91 Å and Ir at 1.82 Å beneath it as cut"}, "method": {"name": "r²SCAN on a slab", "program": "dft", "known_error": "In our r²SCAN tests, work functions were 0.2 eV too low on average and up to 0.7 (37 faces of 16 crystals), and five elements' mean surface energies within 21% of measurement; compounds' are untested."}, "notes": ["The surface stress is rough: in our test on one face of a metal, it went from 0.8 to 1.9 N/m with the mesh and the thickness.", "The cut leaves half of one plane on each side, and a face that ends in a whole plane can have very different values.", "The cut breaks 37.3 Nb–Nb (2.57 to 3.15 Å) and 21.3 Nb–Ir (2.88 Å) bonds per nm², for the two new faces together.", "The slab is bare and stoichiometric. A learned potential (PET-OMat) chose its cut and starting positions, from which r²SCAN relaxed it. A reconstruction may have been missed, and no other thickness was tried.", "The values leave out spin–orbit coupling."], "values": {"surface_energy_J_per_m2": 2.92, "work_function_eV": 3.96, "tensile_surface_stress_averaged_over_directions_N_per_m": 2.7, "outer_atoms_move_out_from_slab_middle_A": {"Nb": -0.25}}, "structure": {"cell": {"a": 5.149}, "sites": [["Nb", "6c", 0.25, 0, 0.5], ["Ir", "2a", 0, 0, 0]], "relaxed_in": "r²SCAN", "starting_structure": "a measured one from the Crystallography Open Database", "slab": {"atoms": 48, "thickness_A": 10.9, "surface_cell": {"a": 5.15, "b": 14.56, "gamma": 90.0}}}, "ground_state": {"method": "r²SCAN", "program": "dft", "energy_above_hull_meV_per_atom": 0, "magnetic_order": "none"}, "notes_on_the_results": {"notes": ["Another cut of this face gives 2.95 J/m², as the mean of its two sides."]}, "run_times": {"this_property": ["The learned potential PET-OMat, first guess at the structure, which DFT may not use (8 atoms): 9 s on 4 vCPUs (AMD EPYC).", "The learned potential PET-OMat, screening and relaxations of candidate slabs, 3 runs (at most 112 atoms): from 30 s (1 face) to 84 s (8 faces) on 16 vCPUs (Intel Xeon), summing to 2.4 min.", "r²SCAN relaxation in a fixed cell, 7 runs (cell with vacuum): from 2.3 min (32 atoms, 25 k-points, 6 steps) to 16 min (64 atoms, 15 k-points, 7 steps) on 16 vCPUs, summing to 52 min.", "r²SCAN single point, 11 runs: from 18 s (16 atoms, 832 k-points) to 6.1 min (64 atoms, 40 k-points, cell with vacuum) on 16 vCPUs, summing to 20 min.", "r²SCAN single point, 3 runs (8 atoms): from 21 s (1,573 k-points) to 60 s (1,408 k-points) on 4 vCPUs (AMD EPYC), summing to 2.1 min.", "Together these used 20 vCPU-hours.", "These runs were for 7 cuts of its faces together."]}}